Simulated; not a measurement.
{"formula": "Ta2O5", "space_group": "Cm", "property": "Raman spectrum", "method": {"name": "harmonic modes at Γ, from force constants, Born charges and Raman tensors by perturbation theory in r²SCAN, with Placzek's formula for a powder's areas at 532 nm and 300 K, off resonance", "program": "The DFT code, with our own scripts for the modes, their symmetries and their areas", "known_error": "In our tests on 40 insulators, half of 110 measured Raman lines were met within 1.4%, and nine in ten within 7%; the line of largest area was the one that is measured strongest in 8 of 10 crystals (whose spectra we took from memory), and no efficiency was set against a measured one."}, "notes": ["Strongest means of largest area. Widths aren't calculated, and a narrow line may stand taller.", "Only a few kinds of bond are examined in naming a mode's motion, so it may also stretch others.", "Polar modes are given at their transverse frequencies, with only the Raman area that is scattered within about 15 cm⁻¹ of those. Their longitudinal and oblique waves scatter at other frequencies, and are left out of the lines, the total and the shares.", "Stability away from Γ wasn't calculated.", "The values leave out spin–orbit coupling.", "The remaining notes are on the crystal's structure and ground state.", "In a wide-gap oxide of Ti, V, Nb, Ta, Mo or W, the gap in r²SCAN is typically 0 to 15% below the measured edge of absorption, by our tests."], "caution": "Some of these results are doubtful; see the notes after them.", "structure": {"cell": {"a": 12.646, "b": 6.989, "c": 7.149, "beta": 121.84}, "sites": [["Ta", "2a", 0, 0, 0], ["Ta", "2a", 0.0483, 0, 0.5536], ["Ta", "2a", 0.4796, 0, 0.4523], ["Ta", "2a", 0.5438, 0, 0.0457], ["Ta", "4b", 0.2739, 0.2641, 0.0405], ["O", "2a", 0.0739, 0, 0.3191], ["O", "2a", 0.3158, 0, 0.161], ["O", "2a", 0.5091, 0, 0.7394], ["O", "2a", 0.5946, 0, 0.3662], ["O", "2a", 0.7285, 0, 0.1449], ["O", "2a", 0.8262, 0, 0.9456], ["O", "2a", 0.9562, 0, 0.7042], ["O", "4b", 0.1249, 0.208, 0.0603], ["O", "4b", 0.165, 0.1948, 0.737], ["O", "4b", 0.4239, 0.2005, 0.9943], ["O", "4b", 0.4255, 0.269, 0.3751]], "relaxed_in": "r²SCAN", "starting_structure": "a calculated one from the Materials Project"}, "values": {"lines_allowed_by_symmetry": 60, "strongest_line_cm-1": 579, "strongest_line_percent_of_area": 8, "strongest_line_efficiency_1e-9_per_cm_per_sr": 90, "total_efficiency_1e-9_per_cm_per_sr": 1100, "lines": [{"frequency_cm-1": 70, "symmetry": "A′", "area_percent_of_strongest": 35, "kinetic_energy_and_motion": "Ta 93%"}, {"frequency_cm-1": 76, "symmetry": "A″", "area_percent_of_strongest": 53, "kinetic_energy_and_motion": "Ta 98%"}, {"frequency_cm-1": 87, "symmetry": "A″", "area_percent_of_strongest": 17, "kinetic_energy_and_motion": "Ta 83%, O 17%"}, {"frequency_cm-1": 89, "symmetry": "A′", "area_percent_of_strongest": 16, "kinetic_energy_and_motion": "Ta 95%"}, {"frequency_cm-1": 99, "symmetry": "A′", "area_percent_of_strongest": 71, "kinetic_energy_and_motion": "Ta 88%"}, {"frequency_cm-1": 111, "symmetry": "A″", "area_percent_of_strongest": 32, "kinetic_energy_and_motion": "Ta 95%"}, {"frequency_cm-1": 127, "symmetry": "A′", "area_percent_of_strongest": 15, "kinetic_energy_and_motion": "Ta 86%"}, {"frequency_cm-1": 138, "symmetry": "A″", "area_percent_of_strongest": 61, "kinetic_energy_and_motion": "Ta 83%, O 17%"}, {"frequency_cm-1": 147, "symmetry": "A′", "area_percent_of_strongest": 17, "kinetic_energy_and_motion": "Ta 66%, O 34%"}, {"frequency_cm-1": 150, "symmetry": "A″", "area_percent_of_strongest": 14, "kinetic_energy_and_motion": "Ta 58%, O 42%"}, {"frequency_cm-1": 167, "symmetry": "A′", "area_percent_of_strongest": 39, "kinetic_energy_and_motion": "O 59%, Ta 41%"}, {"frequency_cm-1": 193, "symmetry": "A″", "area_percent_of_strongest": 22, "kinetic_energy_and_motion": "O 57%, Ta 43%"}, {"frequency_cm-1": 196, "symmetry": "A′", "area_percent_of_strongest": 17, "kinetic_energy_and_motion": "Ta 55%, O 45%"}, {"frequency_cm-1": 199, "symmetry": "A′", "area_percent_of_strongest": 29, "kinetic_energy_and_motion": "Ta 68%, O 32%"}, {"frequency_cm-1": 205, "symmetry": "A″", "area_percent_of_strongest": 15, "kinetic_energy_and_motion": "O 91%"}, {"frequency_cm-1": 226, "symmetry": "A″", "area_percent_of_strongest": 12, "kinetic_energy_and_motion": "O 73%, Ta 27%"}, {"frequency_cm-1": 230, "symmetry": "A″", "area_percent_of_strongest": 8, "kinetic_energy_and_motion": "O 71%, Ta 29%"}, {"frequency_cm-1": 234, "symmetry": "A′", "area_percent_of_strongest": 39, "kinetic_energy_and_motion": "O 58%, Ta 42%"}, {"frequency_cm-1": 249, "symmetry": "A′", "area_percent_of_strongest": 34, "kinetic_energy_and_motion": "Ta 57%, O 43%"}, {"frequency_cm-1": 266, "symmetry": "A′", "area_percent_of_strongest": 9, "kinetic_energy_and_motion": "O 74%, Ta 26%"}, {"frequency_cm-1": 268, "symmetry": "A″", "area_percent_of_strongest": 5, "kinetic_energy_and_motion": "O 86%"}, {"frequency_cm-1": 273, "symmetry": "A′", "area_percent_of_strongest": 6, "kinetic_energy_and_motion": "O 66%, Ta 34%"}, {"frequency_cm-1": 290, "symmetry": "A′", "area_percent_of_strongest": 16, "kinetic_energy_and_motion": "O 82%, Ta 18%"}, {"frequency_cm-1": 297, "symmetry": "A″", "area_percent_of_strongest": 18, "kinetic_energy_and_motion": "O 92%"}, {"frequency_cm-1": 311, "symmetry": "A″", "area_percent_of_strongest": 2, "kinetic_energy_and_motion": "O 92%"}, {"frequency_cm-1": 330, "symmetry": "A′", "area_percent_of_strongest": 3, "kinetic_energy_and_motion": "O 83%, Ta 17%"}, {"frequency_cm-1": 341, "symmetry": "A″", "area_percent_of_strongest": 4, "kinetic_energy_and_motion": "O 97%"}, {"frequency_cm-1": 342, "symmetry": "A′", "area_percent_of_strongest": 3, "kinetic_energy_and_motion": "O 71%, Ta 29%"}, {"frequency_cm-1": 357, "symmetry": "A″", "area_percent_of_strongest": 3, "kinetic_energy_and_motion": "O 89%"}, {"frequency_cm-1": 360, "symmetry": "A′", "area_percent_of_strongest": 3, "kinetic_energy_and_motion": "O 84%, Ta 16%"}, {"frequency_cm-1": 380, "symmetry": "A″", "area_percent_of_strongest": 11, "kinetic_energy_and_motion": "O 81%, Ta 19%"}, {"frequency_cm-1": 381, "symmetry": "A′", "area_percent_of_strongest": 3, "kinetic_energy_and_motion": "O 91%"}, {"frequency_cm-1": 396, "symmetry": "A′", "area_percent_of_strongest": 10, "kinetic_energy_and_motion": "O 94%"}, {"frequency_cm-1": 407, "symmetry": "A″", "area_percent_of_strongest": 11, "kinetic_energy_and_motion": "O 90%"}, {"frequency_cm-1": 408, "symmetry": "A′", "area_percent_of_strongest": 20, "kinetic_energy_and_motion": "O 91%"}, {"frequency_cm-1": 443, "symmetry": "A″", "area_percent_of_strongest": 5, "kinetic_energy_and_motion": "O 97%"}, {"frequency_cm-1": 443, "symmetry": "A′", "area_percent_of_strongest": 12, "kinetic_energy_and_motion": "O 96%"}, {"frequency_cm-1": 447, "symmetry": "A′", "area_percent_of_strongest": 8, "kinetic_energy_and_motion": "O 74%, Ta 26%"}, {"frequency_cm-1": 459, "symmetry": "A′", "area_percent_of_strongest": 17, "kinetic_energy_and_motion": "O 99%"}, {"frequency_cm-1": 470, "symmetry": "A″", "area_percent_of_strongest": 2, "kinetic_energy_and_motion": "O 99%; stretches Ta–O"}, {"frequency_cm-1": 473, "symmetry": "A′", "area_percent_of_strongest": 6, "kinetic_energy_and_motion": "O 95%"}, {"frequency_cm-1": 503, "symmetry": "A′", "area_percent_of_strongest": 10, "kinetic_energy_and_motion": "O 90%; stretches Ta–O"}, {"frequency_cm-1": 516, "symmetry": "A′", "area_percent_of_strongest": 33, "kinetic_energy_and_motion": "O 94%; stretches Ta–O"}, {"frequency_cm-1": 517, "symmetry": "A″", "area_percent_of_strongest": 21, "kinetic_energy_and_motion": "O 96%; stretches Ta–O"}, {"frequency_cm-1": 540, "symmetry": "A″", "area_percent_of_strongest": 36, "kinetic_energy_and_motion": "O 92%; stretches Ta–O"}, {"frequency_cm-1": 565, "symmetry": "A′", "area_percent_of_strongest": 26, "kinetic_energy_and_motion": "O 98%; stretches Ta–O"}, {"frequency_cm-1": 579, "symmetry": "A′", "area_percent_of_strongest": 100, "kinetic_energy_and_motion": "O 97%; stretches Ta–O"}, {"frequency_cm-1": 589, "symmetry": "A″", "area_percent_of_strongest": 19, "kinetic_energy_and_motion": "O 99%; stretches Ta–O"}, {"frequency_cm-1": 621, "symmetry": "A′", "area_percent_of_strongest": 10, "kinetic_energy_and_motion": "O 94%; stretches Ta–O"}, {"frequency_cm-1": 636, "symmetry": "A′", "area_percent_of_strongest": 7, "kinetic_energy_and_motion": "O 90%; stretches Ta–O"}, {"frequency_cm-1": 643, "symmetry": "A″", "area_percent_of_strongest": 4, "kinetic_energy_and_motion": "O 99%; stretches Ta–O"}, {"frequency_cm-1": 665, "symmetry": "A′", "area_percent_of_strongest": 4, "kinetic_energy_and_motion": "O 99%; stretches Ta–O"}, {"frequency_cm-1": 733, "symmetry": "A″", "area_percent_of_strongest": 47, "kinetic_energy_and_motion": "O 99%; stretches Ta–O"}, {"frequency_cm-1": 749, "symmetry": "A′", "area_percent_of_strongest": 50, "kinetic_energy_and_motion": "O 99%; stretches Ta–O"}, {"frequency_cm-1": 756, "symmetry": "A″", "area_percent_of_strongest": 31, "kinetic_energy_and_motion": "O 99%; stretches Ta–O"}, {"frequency_cm-1": 759, "symmetry": "A′", "area_percent_of_strongest": 32, "kinetic_energy_and_motion": "O 99%; stretches Ta–O"}, {"frequency_cm-1": 839, "symmetry": "A′", "area_percent_of_strongest": 9, "kinetic_energy_and_motion": "O 99%; stretches Ta–O"}, {"frequency_cm-1": 868, "symmetry": "A″", "area_percent_of_strongest": 7, "kinetic_energy_and_motion": "O 100%; stretches Ta–O"}, {"frequency_cm-1": 875, "symmetry": "A′", "area_percent_of_strongest": 14, "kinetic_energy_and_motion": "O 99%; stretches Ta–O"}, {"frequency_cm-1": 951, "symmetry": "A′", "area_percent_of_strongest": 2, "kinetic_energy_and_motion": "O 100%; stretches Ta–O"}], "optical_modes_by_where_symmetry_allows_them": {"Raman and infrared": "35A′ + 25A″"}, "mean_electronic_permittivity": 4.83}, "measured": ["Measured on Ta2O5 (phase not stated): electronic permittivity 4.8.", "Measured on Ta2O5 (phase not stated): electronic permittivity 4.84 (refractive index squared)."], "ground_state": {"method": "r²SCAN", "program": "dft", "energy_above_hull_meV_per_atom": 56, "magnetic_order": "none"}, "notes_on_the_results": {"notes": ["The line at 99 cm⁻¹ is 71% as strong as the strongest, so the calculation's error could make them change places.", "In the vibration at 579 cm⁻¹, with the largest move of an atom taken as 0.1 Å, the first-order changes of length include −0.07 to +0.10 Å for Ta–O (1.85 to 2.14 Å long, and changing most at 1.88).", "For the three strongest lines, the sites with at least 15% of the kinetic energy are: O7 (46%) and O1 (32%) in the A′ line at 579 cm⁻¹; Ta3 (28%), Ta1 (25%) and Ta4 (16%) in the A′ line at 99 cm⁻¹; Ta5 (47%) and Ta4 (17%) in the A″ line at 138 cm⁻¹. An element's sites are numbered in the structure's order.", "The remaining notes are on the crystal's structure and ground state.", "The crystal's relaxation began in space group P1 with 21 atoms in the primitive cell, and ended within 0.03 Å of the higher symmetry of space group Cm.", "The crystal lies 56 meV per atom above another structure of this formula, one built by analogy with a form of Nb₂O₅, in space group C2/c.", "Another structure of this formula, one from the Materials Project in space group C2/m, lies 42 meV per atom below the crystal."]}, "run_times": {"this_property": ["r²SCAN DFPT Γ-point phonons, permittivity and Born charges with their ground state (21 atoms, 48 k-points, further k-points of its own for the field's response): 58 s on 16 vCPUs (AMD EPYC).", "r²SCAN DFPT Raman tensors and χ⁽²⁾ with their ground state (21 atoms, 3×3×3 k-mesh, further k-points of its own for the field's response): 2.7 min on 16 vCPUs (Intel Xeon).", "Together these used 59 vCPU-minutes."]}}